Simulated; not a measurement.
{"formula": "HgCo(SeCN)4", "space_group": "I-4", "property": "band gap", "method": {"name": "HSE06, without phonons or spin–orbit coupling, but for the values that name the coupling", "program": "dft", "known_error": "In our tests on 44 magnetic insulators of 3d metals, HSE06 missed the measured gap, mostly an edge of absorption, by 0.7 eV on average, and was usually too wide."}, "notes": ["The least direct gap is taken within one spin.", "HSE06's band edges were sought on its k-mesh, at points where the ground state's bands lie at or near their edges, and where its own levels pointed to a narrower gap. So a place that symmetry doesn't fix is usually taken from those bands, and is only rough.", "HSE06 can open a false gap in a magnetic chalcogenide, pnictide or intermetallic compound of V, Cr, Fe, Co or Ni that is really a metal, or make a real gap far too wide: in one of our tests three times the measured one.", "Excitations within a partly filled d shell can absorb light far below this gap.", "That is with the moments along c, and is only an estimate, since a magnet's band edges may be other states in the two methods.", "Coordinates of k are in the reciprocal axes of the conventional cell.", "The remaining notes are on the crystal's structure and ground state.", "r²SCAN can choose the wrong magnetic order, or give one to a crystal that really has none."], "caution": "The crystal's structure or ground state is in some doubt; see the notes after the results.", "values": {"band_gap_eV": 3.14, "gap_type": "indirect", "valence_top_at": "zone-boundary point k = (0.5, 0, 0.5)", "conduction_bottom_at": "zone-boundary point k = (0.5, 0.5, 0)", "least_direct_gap_eV": 3.37, "least_direct_gap_at": "near k = (0.5, 0.5, 0.2)", "band_gap_with_spin_orbit_eV": 3.13}, "structure": {"cell": {"a": 11.268, "c": 4.876}, "sites": [["Hg", "2a", 0, 0, 0], ["Co", "2c", 0, 0.5, 0.25], ["C", "8g", 0.0693, 0.2851, 0.8924], ["N", "8g", 0.0419, 0.3668, 0.0243], ["Se", "8g", 0.1147, 0.1614, 0.6863]], "relaxed_in": "r²SCAN", "starting_structure": "a calculated one from the Materials Project"}, "ground_state": {"method": "r²SCAN", "program": "dft", "energy_above_hull_meV_per_atom": 357, "band_gap_eV": 1.82, "band_gap_with_spin_orbit_eV": 1.81, "magnetic_order": "ferromagnetic", "kind_of_order_is_decided_in_this_method": false}, "notes_on_the_results": {"notes": ["Both edges belong to the minority spin.", "The gap with spin–orbit coupling is HSE06's, less the 0.01 eV that the coupling takes from the gap in r²SCAN on this structure.", "The remaining notes are on the crystal's structure and ground state.", "The magnetic order is undecided, since the lowest states are too close to rank with confidence.", "The gap depends on the order: in r²SCAN and on the same k-points, another state, with opposed spins and no net moment, has a gap that is 0.08 eV wider."]}, "run_times": {"this_property": ["HSE06 single point with band energies (14 atoms, 24 k-points, bands at 5 k-points, spin-polarised): 77 s on 16 vCPUs (AMD EPYC)."]}}